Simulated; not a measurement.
{"title": "an adsorbed AuF taking F from the terrace, and leaving as AuF₂, on Au(111) with 1 F on the cell's terrace", "sort": "a metal adatom's uptake of a ligand, and its desorption", "process": "chemical etching, by neutral molecules or atoms in a vacuum, with no ions, light or solvent", "equation": "*AuF + *F → AuF₂(g)", "notation": "A star marks an atom or group that is bound to the metal, and (g) one molecule in the gas. The adatom is written with every ligand that touches it, whether or not that also touches the terrace.", "surface": "Au(111), with one Au adatom as *AuF, and 1 further F on the terrace in each cell (0.9 per nm²). A learned potential relaxed 240 arrangements, and DFT 3 of the lowest that have just those ligands on the adatom, a further F near it and a whole terrace. The lowest that kept those ligands and the terrace in DFT began the search for paths. But the energies count from a form that r²SCAN+rVV10 puts about 0.06 eV lower. It came from a later check, which compared the minima that DFT had already met with any new ones that a learned potential proposed and DFT relaxed, with the further F at any distance. Another may be lower still.", "series": [{"series": "A metal's adatom takes a ligand from the terrace and desorbs (the element that it takes: F; the atoms of that element that it already has: 1; its other ligands, which are O atoms: 0; the atoms of that element on the cell's terrace: 1)", "what_changes": "the metal and its face", "here": "Au on Au(111)"}, {"series": "A metal's adatom takes a ligand from the terrace and desorbs (the metal and its face: Au on Au(111); the atoms of that element that it already has: 1; its other ligands, which are O atoms: 0; the atoms of that element on the cell's terrace: 1)", "what_changes": "the element that it takes", "here": "F"}, {"series": "A metal's adatom takes a ligand from the terrace and desorbs (the metal and its face: Au on Au(111); the element that it takes: F; its other ligands, which are O atoms: 0; the atoms of that element on the cell's terrace: 1)", "what_changes": "the atoms of that element that it already has", "here": 1}, {"series": "A metal's adatom takes a ligand from the terrace and desorbs (the metal and its face: Au on Au(111); the element that it takes: F; the atoms of that element that it already has: 1; its other ligands, which are O atoms: 0)", "what_changes": "the atoms of that element on the cell's terrace", "here": 1}], "method": {"slab": "The slab was cut from the bulk crystal, with 4 atomic layers. The lowest 2 are held at the bulk's places. For this record DFT relaxed all but the 32 held atoms of the slab's 67 (Au₆₅F₂), in a periodic cell of 11.60 by 11.60 Å at 120° (1.16 nm²) that is 25 Å high.", "dft": "Plane-wave PAW DFT, with a cutoff of 570 eV (around which the plane waves fade out), a 4×4 mesh of k-points shifted from Γ by 0.5 and 0.5 of a step, Gaussian smearing of 0.2 eV and a dipole correction. Each gas is one molecule in a box, at the same cutoff. Structures were converged on r²SCAN+rVV10's own forces, to 0.03 eV/Å unless a doubt says otherwise, by our optimiser, in which a learned potential only chooses the next point. Each energy is then a single point with a search for lower electronic states, magnetic ones included. The values in rev-vdW-DF2 and RPBE are such single points on r²SCAN+rVV10's structures, and not those methods' own minima or saddles. RPBE has no dispersion term, so can put a state that dispersion binds, as it does a large adsorbed molecule, far too high.", "search": "Paths were searched with the potential PET-MAD (PET-MAD-S 1.6, learned from r²SCAN without spin), with D3(BJ) added. From 2 choices of reacting atoms it relaxed 95 poses with the bonds half made, tried to climb from 2 of them to saddles, and drove the bonds from 10 other starts, and found 10 paths, repeats included. The choices were of these sorts: with F pulled along the terrace; with F pulled off the terrace. 3 of the lowest paths were then tried in DFT. The record gives the lowest, preferring those without side reactions. Each saddle has a negative curvature in DFT, and was followed down on both sides. A lower path, or another reaction altogether, may exist. Beside those counts, a second search from 23 new starts, with another learned potential, offered DFT one further path. The path leaves out a move of over 1 Å on the terrace. So a learned potential tried 265 hops, turns and uptakes, in search of a whole route, with any minima that the terrace's symmetry or an exchange of like atoms relates taken as one. DFT sized 2 routes, by a few steps of relaxation at new minima, and across the proposed modes of new saddles.", "zero_point_terms": "They are harmonic, from the vibrations of 8 atoms at and around the reacting bonds, with all the others held.", "warnings": "The optimiser's points go through the program's interface for dynamics, which can warn of a trajectory's energy whenever the search jumps to an unrelated structure. A real change of electronic state at a given structure shows against its single point, and is then listed as a doubt."}, "known_errors": ["This sort of step hasn't been checked against measurements. In a related check of 14 measured bonds of H, O, Cl and I atoms to metals, r²SCAN+rVV10 overbound by a mean 12% (28% in the four with a halogen), where RPBE erred by 5%.", "In 25 such steps whose site and path were searched again, from other seeds and harder, the barrier moved by a mean 0.09 eV (16%). It fell by 0.1 to 0.2 eV in four, and rose by 0.1 to 0.5 eV in six. ", "Energies are electronic ones, extrapolated to no smearing, with no zero-point, thermal or entropy terms and no spin–orbit coupling. They hold for this slab and coverage, and the slab's size wasn't varied for this case.", "The adatom stands for one that a step edge, an ion or earlier etching has supplied, and the cost of making it isn't included. Real metals often etch through a thicker reacted layer, or as dimers and trimers, which weren't calculated."], "doubts": ["The leaving molecule has an open shell, for which semilocal DFT without spin–orbit coupling is less sure. That bears only on the energies to the gas.", "The slab lacks the real face's herringbone reconstruction."], "reacting_bonds": {"mechanism_searched": "The adatom binds one more F, which may also stay bound to the terrace. The path ends at the adsorbed AuF₂, if that has a minimum, and the desorption is then given only as an energy.", "bonds_to_form": ["Au65–F67"], "bonds_free_to_break_or_stay": ["Au64–F67", "Au61–F67"]}, "outcome": "One saddle was found on the path. The step's largest rise is from the path's end to the products apart. The barrier counts from before a move of 2.9 Å to the path's start, whose own saddle wasn't located. At the path's end the new ligand is clear of the terrace.", "values": [{"quantity": "barrier", "definition": "The energy of the saddle less that of the surface before the step. The path itself starts 0.06 eV above the latter, and no saddle between those two was converged.", "eV": {"r²SCAN+rVV10": 0.36, "rev-vdW-DF2": 0.3, "RPBE": 0.31}, "agreement": "The slab's 2 methods with dispersion span 0.06 eV, or 17% of r²SCAN+rVV10's value.", "zero_point_term_to_add_eV": {"r²SCAN+rVV10": -0.01}}, {"quantity": "reverse barrier", "definition": "The energy of the saddle less that of the path's end.", "eV": {"r²SCAN+rVV10": 0.75, "rev-vdW-DF2": 0.72, "RPBE": 0.72}, "agreement": "The slab's 2 methods with dispersion span 0.03 eV, or 4% of r²SCAN+rVV10's value.", "zero_point_term_to_add_eV": {"r²SCAN+rVV10": -0.03}}, {"quantity": "largest rise", "definition": "Each method's own largest rise from one state to a later one, between the reactants and the products, among the states that it calculated. In r²SCAN+rVV10 it's from the path's end to the products apart.", "eV": {"r²SCAN+rVV10": 2.94, "rev-vdW-DF2": 2.44, "RPBE": 1.48}, "agreement": "The slab's 2 methods with dispersion span 0.50 eV, or 17% of r²SCAN+rVV10's value.", "zero_point_term_to_add_eV": {"r²SCAN+rVV10": -0.01}}, {"quantity": "reaction energy", "definition": "The energy of the products apart less that of the surface before the step. It's negative where the step releases energy. The surface after was relaxed from this path's end, and may not be in its lowest form.", "eV": {"r²SCAN+rVV10": 2.55, "rev-vdW-DF2": 2.02, "RPBE": 1.07}, "agreement": "The slab's 2 methods with dispersion agree on the sign, and span 0.53 eV, or 21% of r²SCAN+rVV10's value. RPBE, without dispersion, has the same sign as r²SCAN+rVV10.", "zero_point_term_to_add_eV": {"r²SCAN+rVV10": 0.01}}, {"quantity": "reaction energy before anything leaves", "definition": "The energy of the path's end less that of the surface before the step. The path's end may not be the adsorbed product's lowest form.", "eV": {"r²SCAN+rVV10": -0.39, "rev-vdW-DF2": -0.41, "RPBE": -0.41}, "agreement": "The slab's 2 methods with dispersion agree on the sign, and span 0.02 eV, or 5% of r²SCAN+rVV10's value. RPBE, without dispersion, has the same sign as r²SCAN+rVV10.", "zero_point_term_to_add_eV": {"r²SCAN+rVV10": 0.02}}, {"quantity": "desorption energy of what leaves", "definition": "The energy of the products apart less that of the path's end. It includes the surface's relaxation afterwards, and no barrier to it was searched for. The path's end may not be the adsorbed product's lowest form.", "eV": {"r²SCAN+rVV10": 2.94, "rev-vdW-DF2": 2.44, "RPBE": 1.48}, "agreement": "The slab's 2 methods with dispersion agree on the sign, and span 0.50 eV, or 17% of r²SCAN+rVV10's value. RPBE, without dispersion, has the same sign as r²SCAN+rVV10.", "zero_point_term_to_add_eV": {"r²SCAN+rVV10": -0.01}}], "rate_constants": {"about": "log₁₀ of rates in s⁻¹ over one saddle at one site, by harmonic transition-state theory. Each takes its method's energies, and r²SCAN+rVV10's quantum vibrations of the atoms that the zero-point terms cover, with those under 50 cm⁻¹ raised to that. The spread is that of the methods with dispersion. It isn't the whole error, since tunnelling, other paths, anharmonic motion and the other atoms' entropy are left out. None is given where a barrier is too low for the theory, or from a molecule that the method binds by under 3kT. They haven't been checked against measurements, and aren't rates of growth or etching.", "tables": [{"of": "From the surface before the step over the saddle. The products lie above this saddle, so the whole step can be far slower.", "rates": [{"celsius": 25, "log10_per_second": {"r²SCAN+rVV10": 6.6, "rev-vdW-DF2": 7.5, "RPBE": 7.4}, "spread_in_decades": 0.9}, {"celsius": 250, "log10_per_second": {"r²SCAN+rVV10": 9.2, "rev-vdW-DF2": 9.7, "RPBE": 9.6}, "spread_in_decades": 0.5}, {"celsius": 600, "log10_per_second": {"r²SCAN+rVV10": 10.6, "rev-vdW-DF2": 10.9, "RPBE": 10.8}, "spread_in_decades": 0.3}]}, {"of": "Backwards from the path's end over the saddle.", "rates": [{"celsius": 25, "log10_per_second": {"r²SCAN+rVV10": 0.7, "rev-vdW-DF2": 1.2, "RPBE": 1.1}, "spread_in_decades": 0.5}, {"celsius": 250, "log10_per_second": {"r²SCAN+rVV10": 6.1, "rev-vdW-DF2": 6.3, "RPBE": 6.3}, "spread_in_decades": 0.2}, {"celsius": 600, "log10_per_second": {"r²SCAN+rVV10": 8.9, "rev-vdW-DF2": 9.1, "RPBE": 9.1}, "spread_in_decades": 0.2}]}]}, "notes": ["A separate search found no form of the adsorbed product that lies more than 0.05 eV below the path's end in r²SCAN+rVV10.", "rev-vdW-DF2's values are less sure, since the program warned of the leaving gas (fractionally occupied shell)."], "states": {"about": "All of these are r²SCAN+rVV10's, unless a key names another method. An atom's number is its place in the cell, and a bonded neighbour is any atom within about 1.3 times the sum of the covalent radii, which at a saddle can be a mere contact. Energies count from the surface before the step, with any arriving gas far away. An imaginary wavenumber is from DFT's curvature along a direction that the optimiser's model gave, so its size is a lower limit. Atoms' moments are Hirshfeld's. Where a molecule has no bound empty level, its LUMO is a state of its box. A d band's centre is taken from 10 eV below the Fermi level to 5 eV above. The dipole is the whole cell's, and is positive where its positive end is on top.", "in_order": [{"state": "the surface before the step", "is": "a minimum", "energy_eV": 0.0, "lengths_Å": {"Au65–F67": 5.03, "Au64–F67": 4.69, "Au61–F67": 2.33}, "bonded_neighbours_Å": {"Au61": "F67 2.33, Au60 2.77, Au48 2.79, Au64 2.79, Au57 2.89, Au49 2.90, Au45 2.93, Au33 2.94", "Au64": "9 Au at 2.79 to 2.95", "Au65": "F66 1.96, Au49 2.67, Au52 2.69, Au53 2.69", "F67": "Au62 2.32, Au50 2.33, Au61 2.33"}, "bader_charges_e": {"Au61": 0.14, "Au64": 0.01, "Au65": 0.34, "F67": -0.65}, "work_function_eV": 6.52, "d_band_centres_from_the_fermi_level_eV": {"Au61": -3.58, "Au64": -3.68, "Au65": -2.95}, "dipole_e_Å": -0.81}, {"state": "the path's start", "is": "a minimum", "energy_eV": 0.06, "lengths_Å": {"Au65–F67": 3.29, "Au64–F67": 2.26, "Au61–F67": 2.26}, "other_bonds_since_the_reactants": "Au50–F67 and Au62–F67 parted"}, {"state": "the saddle", "is": "a saddle", "energy_eV": 0.36, "lengths_Å": {"Au65–F67": 2.41, "Au64–F67": 2.19, "Au61–F67": 3.31}, "angles_deg": {"Au64–F67–Au65": 111, "Au61–F67–Au65": 112}, "imaginary_wavenumber_per_cm": 76, "bonded_neighbours_Å": {"Au61": "9 Au at 2.81 to 3.01", "Au64": "F67 2.19, 9 Au at 2.82 to 3.07", "Au65": "F66 1.99, Au49 2.63, Au52 2.68, Au53 2.69", "F67": "Au64 2.19"}, "bader_charges_e": {"Au61": 0.02, "Au64": 0.2, "Au65": 0.49, "F67": -0.65}, "work_function_eV": 6.33, "dipole_e_Å": -0.7, "other_bonds_since_the_reactants": "Au50–F67 and Au62–F67 parted"}, {"state": "the path's end", "is": "a minimum", "energy_eV": -0.39, "lengths_Å": {"Au65–F67": 1.97, "Au64–F67": 2.44, "Au61–F67": 3.78}, "bonded_neighbours_Å": {"Au61": "9 Au at 2.85 to 2.93", "Au64": "9 Au at 2.86 to 2.99", "Au65": "F67 1.97, F66 1.97, Au52 2.79, Au49 2.79", "F67": "Au65 1.97"}, "bader_charges_e": {"Au61": -0.01, "Au64": 0.12, "Au65": 0.66, "F67": -0.61}, "work_function_eV": 5.65, "dipole_e_Å": -0.25, "other_bonds_since_the_reactants": "Au50–F67, Au53–Au65 and Au62–F67 parted"}, {"state": "the surface after the step", "is": "a minimum", "bonded_neighbours_Å": {"Au61": "9 Au at 2.90 to 2.92", "Au64": "9 Au at 2.90 to 2.92"}, "bader_charges_e": {"Au61": -0.03, "Au64": -0.03}, "work_function_eV": 5.26, "dipole_e_Å": -0.01}, {"state": "the leaving gas", "is": "a molecule of AuF₂", "lengths_Å": {"Au65–F67": 1.87}, "bonded_neighbours_Å": {"Au65": "F66 1.87, F67 1.87", "F67": "Au65 1.87"}, "bader_charges_e": {"Au65": 0.96, "F67": -0.48}, "moments_muB": {"molecule": 1.0, "Au65": 0.53, "F66": 0.24, "F67": 0.24}, "homo_lumo_gap_eV": {"r²SCAN+rVV10": 0.47}}]}, "structures": {"about": "Positions in Å of the reacting groups and the atoms that hold them, with the vacuum along +z. The minima and saddles are r²SCAN+rVV10's. The slab is periodic in its plane, so two bonded atoms may be printed a cell apart.", "the path's start": "Au49 0.05 6.81 13.06; Au52 1.44 4.10 13.07; Au53 2.95 6.73 13.10; Au61 -3.08 6.81 13.09; Au64 -1.48 3.96 13.08; Au65 1.46 5.84 15.12; F66 1.46 5.49 17.05; F67 -1.77 5.67 14.54", "the saddle": "Au49 -0.11 6.82 13.03; Au52 1.49 4.01 12.99; Au53 3.01 6.75 13.11; Au61 -2.95 6.71 13.09; Au64 -1.48 4.08 13.11; Au65 1.33 5.80 14.98; F66 2.76 5.26 16.26; F67 -0.93 4.97 15.04", "the path's end": "Au49 -0.07 6.77 13.06; Au52 1.47 4.11 13.06; Au53 2.94 6.73 13.07; Au61 -2.94 6.72 13.11; Au64 -1.52 4.16 13.07; Au65 0.70 5.44 15.38; F66 2.41 6.42 15.44; F67 -1.01 4.46 15.44"}, "run_times": ["search for an adatom's site with the learned potential PET-MAD and D3(BJ), 2 runs (67 atoms): 376 to 438 s each on 16 vCPUs (Intel Xeon).", "r²SCAN+rVV10 relaxation, with the learned potential PET-MAD choosing the steps, 8 runs (64 to 67 atoms): 204 to 1,257 s each on 16 vCPUs (AMD EPYC, AMD EPYC 9755, Intel Xeon).", "r²SCAN+rVV10 single point, with a search for lower electronic states, 11 runs (64 to 67 atoms): 669 to 2,934 s each on 16 vCPUs (AMD EPYC, AMD EPYC 9755, Intel Xeon, Intel Xeon 6975P-C).", "r²SCAN+rVV10 relaxations of a molecule in the DFT code, from several shapes and spins (3 atoms): 2,600 s on 8 vCPUs (Intel Xeon).", "search for the step's paths with the learned potential PET-MAD and D3(BJ) (67 atoms): 1,606 s on 16 vCPUs (AMD EPYC).", "starts for a second search with the learned potential PET-MAD and D3(BJ) (67 atoms): 401 s on 8 vCPUs (AMD EPYC).", "searches for saddles and their ends with a learned potential, and not DFT, 6 runs (67 atoms): 31 to 68 s each on one shared H100.", "single points on a second search's paths with the learned potential PET-MAD and D3(BJ) (67 atoms): 26 s on 4 vCPUs (AMD EPYC).", "r²SCAN+rVV10 search for saddles and their ends in the DFT code, with the learned potential PET-MAD choosing the steps (67 atoms): 15,406 s on 16 vCPUs (AMD EPYC).", "r²SCAN+rVV10 relaxation of a molecule in the DFT code, with the learned potential PET-MAD choosing the steps, 2 runs (3 atoms): 323 to 369 s each on 8 vCPUs (Intel Xeon).", "r²SCAN+rVV10 single point of a molecule in the DFT code, with a search for lower electronic states, 2 runs (3 atoms): 55 to 200 s each on 8 vCPUs (Intel Xeon).", "rev-vdW-DF2 single point of a molecule in the DFT code, with a search for lower electronic states (3 atoms): 68 s on 8 vCPUs (AMD EPYC 9755).", "RPBE single point of a molecule in the DFT code, with a search for lower electronic states (3 atoms): 52 s on 8 vCPUs (Intel Xeon).", "rev-vdW-DF2 single point, with a search for lower electronic states, 2 runs (67 atoms): 924 to 937 s each on 16 vCPUs (AMD EPYC 9755, Intel Xeon).", "RPBE single point, with a search for lower electronic states, 2 runs (67 atoms): 893 to 1,623 s each on 16 vCPUs (AMD EPYC 9755, Intel Xeon).", "rev-vdW-DF2 single points on 3 structures in the DFT code, with a search for lower electronic states (67 atoms): 1,281 s on 16 vCPUs (AMD EPYC).", "RPBE single points on 3 structures in the DFT code, with a search for lower electronic states (67 atoms): 1,221 s on 16 vCPUs (AMD EPYC).", "r²SCAN+rVV10 force constants by finite differences in the DFT code, 4 runs (64 to 67 atoms): 1,999 to 5,718 s each on 16 vCPUs (AMD EPYC, AMD EPYC 9755).", "r²SCAN+rVV10 force constants by finite differences in the DFT code (3 atoms): 519 s on 8 vCPUs (Intel Xeon).", "relaxations with a learned potential, and not DFT (67 atoms): 1 s on one shared H100.", "r²SCAN+rVV10 rough relaxation of a proposed saddle across its mode in the DFT code, with the learned potential PET-MAD choosing the steps, 2 runs (67 atoms): 234 to 306 s each on 16 vCPUs (Intel Xeon 6975P-C)."]}